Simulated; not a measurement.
{"formula": "CeAuZn", "space_group": "Pnma", "property": "magnetic ground state among collinear orders", "method": {"name": "r²SCAN", "program": "dft", "known_error": "On compounds of Ce, Yb and the actinides in our tests, it told rightly whether a magnet has a net moment or is an antiferromagnet in 29 of 41, and gave moments to 30 of 43 that have no magnetic order."}, "notes": ["The moments are spins alone, and a site's is that within a sphere whose radius is about 0.4 of its atom's shortest bond.", "The values with spin–orbit coupling rest on a further run, with no atom moved and the spins started along c. All the others leave it out. A small change in Ce's spin doesn't show that the coupling matters little.", "r²SCAN leaves the 4f electron of trivalent Ce at the Fermi level, which can make an insulator a metal. A partly filled 4f shell has several states in r²SCAN, and a calculation can end in one that is up to 0.1 eV per atom above the lowest.", "r²SCAN can give a metal moments that are too large, or that the real one lacks, and can choose the wrong order.", "The moment on Ce is the spin alone, without the orbital moment, which opposes the spin and is usually larger."], "caution": "Some of these results are doubtful; see the notes after them.", "structure": {"cell": {"a": 7.126, "b": 4.628, "c": 7.985}, "sites": [["Ce", "4c", 0.0074, 0.25, 0.2191], ["Au", "4c", 0.2785, 0.25, 0.9126], ["Zn", "4c", 0.1975, 0.25, 0.5812]], "relaxed_in": "r²SCAN", "starting_structure": "a calculated one from the Materials Project"}, "values": {"magnetic_order": "antiferromagnetic", "kind_of_order_is_decided_in_this_method": false, "net_moment_μB_per_formula_unit": 0.0, "site_moments_μB": {"Ce": [1.01, -1.01]}, "with_spin_orbit": {"sizes_of_spin_moments_μB": {"Ce": 0.99}}, "without_it_on_the_same_k_points": {"sizes_of_spin_moments_μB": {"Ce": 1.01}}, "list_of_orders": [{"order": "parallel spins", "energy_meV_per_magnetic_atom": 0}, {"order": "the ground state's order (spins opposed in none of the Ce–Ce pairs at 3.61 Å, all at 4.17 Å and none at 4.63 Å)", "energy_meV_per_magnetic_atom": 0.0}, {"order": "spins opposed in none of the Ce–Ce pairs at 3.61 Å, half at 4.17 Å and all at 4.63 Å", "energy_meV_per_magnetic_atom": 0.7}, {"order": "spins opposed in half of the Ce–Ce pairs at 3.61 Å, half at 4.17 Å and none at 4.63 Å", "energy_meV_per_magnetic_atom": 2.8}, {"order": "spins opposed in all of the Ce–Ce pairs at 3.61 Å, half at 4.17 Å and all at 4.63 Å", "energy_meV_per_magnetic_atom": 3.7}]}, "ground_state": {"method": "r²SCAN", "program": "dft", "energy_above_hull_meV_per_atom": 0}, "notes_on_the_results": {"notes": ["By their coarse meshes of k-points, the list's energies can be several meV off.", "Learned potentials relaxed some other structures of this formula and put them higher, and DFT didn't calculate them, so one may still be lower.", "The magnetic order is undecided, since the lowest states are too close to rank with confidence. One of them has a net moment of 1.1 μB per formula unit, and the values are for another. Spins are parallel out to 3.60 Å, and opposed in all of the Ce–Ce pairs at 4.20 Å and in none at 4.63 Å. The spins form alternating (001) layers, 4.0 Å apart.", "This is the lowest state found from 11 collinear starts. The list's distances and energies, per Ce, are from rougher runs with fewer k-points, on the structure relaxed from parallel spins. With the two compared states relaxed and with the full k-points, this state lies 0.3 meV per Ce below parallel spins. The list leaves out further states, from +3.4 up."]}}